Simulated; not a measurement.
{"formula": "Na6Mn2V4O15", "space_group": "P2/c", "property": "effective masses", "method": {"name": "r²SCAN+U without spin–orbit coupling or phonons, as the bare bands' conductivity masses, averaged over each edge's carriers at 300 K", "program": "The DFT code and BoltzTraP2 26.3.1"}, "notes": ["A carrier's mass is the harmonic mean over directions.", "The distance to the next band is the least at one k-point, among the states within 0.1 eV of the edge.", "A density-of-states mass is that of one band with both spins which would hold as many carriers.", "The moments are held in their order, which a real crystal may have lost at 300 K. Another order, even of nearly the same energy, can halve or double a heavy mass.", "Values are capped at 50 mₑ. A heavier mass is only rough, and the interpolation's noise can make it far too light.", "These masses can depend strongly on the U, and with the same U two codes differed by a quarter in one of our tests. Real carriers in such a crystal may hop as small polarons, which are left out.", "Coordinates of k are in the reciprocal axes of the conventional cell.", "The remaining notes are on the crystal's structure and ground state.", "In our tests on oxides of divalent Mn or Ni, the gap in r²SCAN with a U was mostly too narrow, by up to 1.8 eV.", "r²SCAN+U can choose the wrong magnetic order, or give one to a crystal that really has none."], "caution": "Some of these results are doubtful; see the notes after them.", "values": {"electron_mass_mₑ": 19, "electron_masses_by_direction_mₑ": {"along b": 9.7, "at 2° from the normal to the bc plane": 18, "at 2° from c": "over 50"}, "electron_density_of_states_mass_mₑ": 7.9, "effective_density_of_conduction_states_at_300_K_per_cm3": 5.5e+20, "conduction_bottom_at": "zone-boundary point k = (0.5, 0.5, 0)", "distance_to_the_next_conduction_band_of_its_spin_eV": 0.0, "distance_to_the_conduction_bottom_of_the_other_spin_eV": 0.07, "hole_mass_mₑ": 5.7, "hole_masses_by_direction_mₑ": {"along b": 2.0, "along c": 43, "along a": "over 50"}, "hole_density_of_states_mass_mₑ": 7.7, "effective_density_of_valence_states_at_300_K_per_cm3": 5.4e+20, "valence_top_at": "zone-boundary point k = (0, 0.5, 0)", "distance_to_the_next_valence_band_of_its_spin_eV": 0.0, "distance_to_the_valence_top_of_the_other_spin_eV": 1.52}, "structure": {"cell": {"a": 7.326, "b": 5.507, "c": 17.191, "beta": 90.18}, "sites": [["Na", "2e", 0, 0.2628, 0.25], ["Na", "2f", 0.5, 0.3222, 0.25], ["Na", "4g", 0.0393, 0.2277, 0.5946], ["Na", "4g", 0.5058, 0.2316, 0.9209], ["Mn", "4g", 0.2461, 0.2447, 0.4096], ["V", "4g", 0.239, 0.2295, 0.7705], ["V", "4g", 0.241, 0.2707, 0.0533], ["O", "2e", 0, 0.7507, 0.25], ["O", "4g", 0.0594, 0.2305, 0.1162], ["O", "4g", 0.2123, 0.0763, 0.9764], ["O", "4g", 0.2419, 0.5623, 1.0163], ["O", "4g", 0.2699, 0.5709, 0.3444], ["O", "4g", 0.2768, -0.0625, 0.7977], ["O", "4g", 0.3434, 0.3169, 0.6899], ["O", "4g", 0.4516, 0.2067, 0.0905]], "relaxed_in": "r²SCAN+U (U = 1.7 eV on Mn and 1 eV on V)", "starting_structure": "a calculated one from the Materials Project"}, "ground_state": {"method": "r²SCAN+U", "program": "dft", "energy_above_hull_meV_per_atom": 7, "magnetic_order": "ferromagnetic", "kind_of_order_is_decided_in_this_method": false}, "notes_on_the_results": {"notes": ["Electrons, whose edge lies at the zone-boundary point k = (0.5, 0.5, 0): 9.70 mₑ along b, 18.3 at 2° from the normal to the bc plane and 240 at 2° from c, with a harmonic mean of 18.5. Their density-of-states mass, that of one band with both spins which would hold as many carriers as all their valleys do, is 7.88 mₑ. Two bands of one spin meet at the edge, to within 5 meV. The other spin's edge lies about 0.07 eV higher.", "The valence band comes within 0.02 eV of its top at the zone-boundary point k = (0.5, 0.5, 0) too.", "Holes, whose edge lies at the zone-boundary point k = (0, 0.5, 0): 2.01 mₑ along b, 42.6 along c and 510 along a, with a harmonic mean of 5.73. Their band comes within 0.02 eV of that edge at the zone-boundary point k = (0.5, 0.5, 0), where the gap counts as direct. Their density-of-states mass, that of one band with both spins which would hold as many carriers as all their valleys do, is 7.74 mₑ. At the edge's own wavevector, the next band of its spin lies 0.01 eV lower. Among the states within 0.1 eV of the edge, that vertical distance falls to zero. The other spin's edge lies about 1.52 eV lower.", "The remaining notes are on the crystal's structure and ground state.", "The crystal's relaxation moved far from the starting structure.", "The magnetic order is undecided, since the lowest states are too close to rank with confidence."], "on_the_method": {"known_error": "We have no test on magnets or on bands as narrow as its electrons' and holes', whose masses depend strongly on the functional and the U, and whose real carriers often hop as small polarons."}}, "run_times": {"this_property": ["r²SCAN+U single point with band energies, 7 runs (54 atoms, 64 k-points, spin-polarised): from 35 s (bands at 2 k-points) to 4.5 min (bands at 160 k-points) on 16 vCPUs (AMD EPYC), summing to 19 min.", "BoltzTraP2, band interpolation and Boltzmann transport (54 atoms, 16 bands, 136 irreducible k-points): 5 s on 4 vCPUs (AMD EPYC).", "Together these used 5.2 vCPU-hours."]}}